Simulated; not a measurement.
{"formula": "La2Ag3In", "space_group": "Fmmm", "property": "optical response and colour of a metal", "method": {"name": "r²SCAN", "program": "dft", "known_error": "In our tests on 21 metals, its reflectance near 633 nm missed the measured one by 4 percentage points in the median, but by 19 to 28 in copper, TiN and AuAl₂, and in an earlier test by 38 in VN."}, "notes": ["The spectrum is that of independent particles, without local fields or spin–orbit coupling. The free electrons' damping isn't calculated, but taken as 0.1 eV. The transitions between bands are smeared by 0.1 eV, and their lifetimes, which would smooth peaks and dips, are left out.", "A reflectance is a flat surface's at normal incidence, and the colour is that of its mirror reflection in daylight. They and ε are means over polarisations. The film is free-standing and has that mean ε, and the sunlight is AM1.5G. The sphere is far smaller than the wavelength, and a value for a range is a mean over photon energy.", "r²SCAN puts the filled d bands of Ag too high, so any transitions from them begin too low, in a true metal by some tenths of an eV. r²SCAN misplaces the f levels of La, so the transitions from or to them are unreliable.", "The lowest plasmon is taken as the first energy at which ε₁ rises through zero with an ε₂ under 2, or under 5 if that zero is sharp. The strongest peak of energy loss can lie far higher. Over 8 eV ε₁ often grazes zero, so the plasmon can be many eV wide, and another zero could have counted. Its energy hasn't been tested against measurement."], "structure": {"cell": {"a": 7.231, "b": 9.815, "c": 17.082}, "sites": [["La", "8f", 0.25, 0.25, 0.25], ["La", "8g", 0.2394, 0, 0], ["Ag", "8i", 0, 0, 0.1663], ["Ag", "16m", 0, 0.2495, 0.4174], ["In", "8i", 0, 0, 0.334]], "relaxed_in": "r²SCAN", "starting_structure": "a calculated one from the Alexandria database"}, "values": {"unscreened_plasma_energy_of_free_electrons_eV": 3.42, "least_unscreened_plasma_energy_over_polarisations_eV": 3.32, "polarisation_of_plasmon_and_onset": "none, as they are those of the mean ε", "lowest_plasmon_eV": 10.71, "interband_onset_eV": null, "reflectance_percent": {"450 nm": 47, "550 nm": 60, "633 nm": 66, "650 nm": 65}, "permittivity_at_633_nm": {"ε1": -10, "ε2": 15}, "interband_ε2": {"0.5 eV": 78, "0.75 eV": 43, "1 eV": 34, "1.25 eV": 27, "1.5 eV": 21, "2 eV": 14, "3 eV": 7.5, "5 eV": 5.8}, "plasmonic_quality_−ε1/ε2_at_633_nm": 0.7, "colour_CIELAB": {"L*": 82, "a*": 0, "b*": 12, "C*": 12}, "sunlight_absorbed_by_an_opaque_piece_percent": 37, "daylight_through_a_10_nm_film_percent": 36, "width_of_hyperbolic_range_eV": 0.0, "absorption_of_a_small_sphere_in_water_um2_per_um3": {"400 to 700 nm": 27, "700 to 1350 nm": 5.7}, "mean_interband_ε2_from_800_to_2500_nm": 37}, "ground_state": {"method": "r²SCAN", "program": "dft", "energy_above_hull_meV_per_atom": 42, "magnetic_order": "none"}, "notes_on_the_results": {"notes": ["The free electrons' plasma energy is 3.42 eV (3.4 along a, 3.3 along b and 3.5 along c). The mean ε₁ first rises through zero at 4.02 eV, but with an ε₂ of 5.2 that is too damped to count as a plasmon. The lowest zero that is sharp, or has little loss, is the plasmon at 10.71 eV.", "Up to 8 eV, the mean ε₂ of the transitions between bands has a local peak of 6.6 at 5.7 eV. It is already over 1 at 0.3 eV, the lowest energy that is looked at, so no onset is given. A clear window, in which it stays under 1 just above the plasmon, is looked for only where the plasmon lies under 5 eV.", "At 633 nm, depending on the polarisation, it reflects 70% along a, 64% along b and 62% along c, a contrast of 8 points.", "The absorption of a small sphere of it in water has no strong, clear peak between 0.5 and 5 eV, but rises to 68 μm² per μm³ by 5 eV. The sphere's plasmon needs ε₁ near −3.5 and a small ε₂.", "From 3.34 eV to 5.70 eV, ε₁ is negative for one polarisation and positive for another. But to count as hyperbolic it has to be larger in size than ε₂ in both, and no such range is 0.05 eV wide. Within that stretch it comes nearest at 4.08 eV, where ε is −2.1 + 4.6i along a, 1.2 + 5.3i along b and 1.9 + 5.8i along c."]}, "run_times": {"this_property": ["r²SCAN single point with independent-particle optics (12 atoms, 245 k-points, 227 bands, k·p interpolation between the k-points): 5.2 min on 4 vCPUs (AMD EPYC)."]}}